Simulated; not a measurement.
{"formula": "Mg12Ga6Al", "space_group": "R-3", "property": "plasma frequency and Fermi velocity", "method": {"name": "r²SCAN", "program": "The DFT code and BoltzTraP2 26.3.1", "known_error": "In our tests on 28 metals, its plasma frequencies missed the measured ones by 13% in the median and were mostly too high, most of all in the magnets Fe and FeSn, at 1.7 and 2.6 times the measured."}, "notes": ["BoltzTraP2 interpolated the bands from 6203 irreducible k-points. The sums over the Fermi surface are at 300 K, without spin–orbit coupling. The plasma frequency is Drude's, unscreened. All electrons are taken to have one mean free path λ, which isn't calculated. Correlations that make electrons heavier are left out."], "structure": {"cell": {"a": 13.122, "c": 7.511}, "sites": [["Mg", "18f", 0.0072, 0.1384, 0.6659], ["Mg", "18f", 0.0669, 0.5664, 0.6691], ["Ga", "18f", 0.0264, 0.2753, 0.3364], ["Al", "3a", 0, 0, 0]], "relaxed_in": "r²SCAN", "starting_structure": "a calculated one from the Alexandria database"}, "values": {"plasma_frequency_eV": 5.31, "rms_fermi_velocity_1e5_m_per_s": 8.07, "resistivity_times_mean_free_path_1e-16_ohm_m2": 14.9, "lowest_plasma_frequency_eV": 5.26, "highest_plasma_frequency_eV": 5.41, "resistivity_times_mean_free_path_along_best_axis_1e-16_ohm_m2": 14.2, "resistivity_times_mean_free_path_along_worst_axis_1e-16_ohm_m2": 15.3}, "ground_state": {"method": "r²SCAN", "program": "dft", "energy_above_hull_meV_per_atom": 88, "magnetic_order": "none"}, "notes_on_the_results": {"notes": ["The plasma frequency is 5.26 eV in the ab plane and 5.41 along c, with a root mean square of 5.31. On their own k-mesh, these sums have 0.33 states per eV and atom at the Fermi level.", "The resistivity times λ is 15.3 × 10⁻¹⁶ Ω m² in the ab plane and 14.2 along c, with a harmonic mean of 14.9."]}, "run_times": {"this_property": ["r²SCAN single point with band energies, 15 runs (19 atoms, 135 k-points): from 10 s (bands at 40 k-points) to 3.4 min (bands at 1,551 k-points) on 16 vCPUs, summing to 15 min.", "BoltzTraP2, band interpolation and Boltzmann transport, 5 runs (19 atoms, 9 bands): from 9 s (294 irreducible k-points) to 34 s (2,314 irreducible k-points) on 4 vCPUs (Intel Xeon), summing to 79 s.", "BoltzTraP2, band interpolation and Boltzmann transport (19 atoms, 9 bands, 6,203 irreducible k-points): 1.9 min on 32 vCPUs (AMD EPYC).", "Together these used 5.1 vCPU-hours."]}}